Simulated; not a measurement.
{"formula": "Mn3Si2Se6", "space_group": "P-31c", "property": "relaxed structure and formation energy", "method": {"name": "r²SCAN", "program": "dft", "known_error": "On compounds other than oxides and halides in our tests, it missed measured formation enthalpies by 0.06 eV per atom and volumes by 1.6% on average. Its competing phases and elements may have used any of our builds. Put on one zero, their energies agreed within 0.13 meV per atom in nine of ten, but about one magnetic run in fifty ended in another state."}, "notes": ["A learned potential took the relaxation's first steps, and DFT finished it. No distortion of lower symmetry was looked for, except any that an order of spins or orbitals brings, so the crystal may be unstable against one.", "The hull is built from a list of measured and predicted phases of these elements, in the same method. Most of those were relaxed by a learned potential and then loosely by DFT, which in a few left the potential's cell as it was.", "In our tests the cohesive energies of 22 transition metals missed by 0.4 eV per atom on average, and a compound carries its elements' errors in proportion.", "A label such as Mn1 counts that element's sites, in the structure's order.", "Our list of phases has no other structure of this formula, so none was compared.", "The relaxed crystal is itself among the listed phases, one from the Materials Project.", "r²SCAN can choose the wrong magnetic order, or give one to a crystal that really has none."], "caution": "Some of these results are doubtful; see the notes after them.", "values": {"formation_energy_eV_per_atom": -0.719, "energy_above_hull_meV_per_atom": 9, "cohesive_energy_eV_per_atom": 3.83, "band_gap_eV": 1.33, "gap_is_direct": false, "least_direct_gap_eV": 1.58, "density_g_per_cm3": 4.67, "volume_Å3_per_atom": 22.48, "magnetic_order": "ferrimagnetic", "kind_of_order_is_decided_in_this_method": true, "net_moment_μB_per_formula_unit": 5.0, "dimensions_of_bonding": 3, "is_polar": false, "nearest_neighbours_Å": {"Si–Se": 2.28, "Mn–Se": 2.7}, "neighbours": {"Mn1": "6 Se at 2.70 Å [MnSe₆ octahedron, angles 86 to 95°]", "Mn2": "6 Se (3 at 2.73 and 3 at 2.76 Å) [MnSe₆ octahedron, angles 84 to 96°]", "Si": "3 Se at 2.28 Å and 1 Si at 2.29 Å [SiSe₃, with angles of 114°]", "Se": "1 Si at 2.28 Å and 3 Mn (1 at 2.70, 1 at 2.73 and 1 at 2.76 Å)"}, "shortest_distances_of_other_pairs_Å": {"Mn–Mn": 3.43, "Mn–Si": 3.91}, "lowest_mixture_of_other_formulas": [{"formula": "MnSe", "space_group": "F-43m", "share_of_atoms": 0.545, "formation_energy_eV_per_atom": -0.94, "structure_is_from": "the Materials Project"}, {"formula": "SiSe2", "space_group": "P2_1/c", "share_of_atoms": 0.409, "formation_energy_eV_per_atom": -0.526, "structure_is_by_analogy": true}, {"formula": "Si", "share_of_atoms": 0.045}], "energy_above_that_mixture_meV_per_atom": 9}, "structure": {"cell": {"a": 6.501, "c": 13.514}, "sites": [["Mn", "2c", "1/3", "2/3", 0.25], ["Mn", "4f", "1/3", "2/3", -0.0037], ["Si", "4e", 0, 0, 0.0849], ["Se", "12i", -0.0038, 0.3385, 0.6265]], "relaxed_in": "r²SCAN", "before_relaxation": {"source": "a calculated one from the Materials Project", "space_group": "P-31c", "cell": {"a": 6.516, "c": 13.74}, "sites": [["Mn", "2c", "1/3", "2/3", 0.25], ["Mn", "4f", "1/3", "2/3", 0.0005], ["Si", "4e", 0, 0, 0.0845], ["Se", "12i", 0.0007, 0.3431, 0.6267]]}}, "notes_on_the_results": {"notes": ["Through its 6 Se, Mn1 shares faces with 2 Mn, and corners with 6 Mn (Mn–Se–Mn 135°) and 6 Si. Through its 6 Se, Mn2 shares a face with 1 Mn, edges with 3 Mn, and corners with 3 Mn (Mn–Se–Mn 135°) and 6 Si. Through its 3 Se, Si shares corners with 9 Mn.", "The formation energy is relative to antiferromagnetic δ-Mn (lower in r²SCAN than its usual form), diamond Si and trigonal Se.", "The MnSe in the mixture lies 40 meV per atom below its usual form, which is in space group Fm-3m (COD 1541251).", "The SiSe₂ in the mixture lies 9 meV per atom below a measured form, which is in space group Ibam (COD 2107125).", "In rougher runs, whose k-points may differ, another magnetic order lies only 0.3 meV per Mn below the one that is given, and has a gap in r²SCAN that is about 0.5 eV wider.", "The band gap runs from the top of the valence bands at Γ in the majority spin to the bottom of the conduction bands at a point near k = (0.33, 0.33, 0.33) in the other. The least direct gap within one spin lies at a point near k = (0.33, 0.33, 0.44). Here k is in the reciprocal axes of the conventional cell.", "Without a U, the gap in r²SCAN of a compound with moments on an open d shell can be several times too narrow."]}, "run_times": {"relaxation_and_ground_state": ["The learned potential PET-OMat, first guess at the structure, which DFT may not use (22 atoms): 10 s on 4 vCPUs (AMD EPYC).", "r²SCAN single point, 3 runs (22 atoms, spin-polarised): from 26 s to 2.8 min (both of those: 108 k-points) on 4 vCPUs (AMD EPYC), summing to 4.4 min.", "r²SCAN single point, 2 runs (22 atoms, spin-polarised): 19 s (96 k-points) and 24 s (108 k-points) on 16 vCPUs (AMD EPYC).", "r²SCAN relaxation (22 atoms, 48 k-points, spin-polarised, 6 steps): 4 s on one H100 GPU.", "r²SCAN relaxation (22 atoms, 32 k-points, spin-polarised, 6 steps): 33 s on 4 vCPUs (Intel Xeon 6975P-C).", "r²SCAN relaxation (22 atoms, 32 k-points, spin-polarised, 5 steps): 23 s on 16 vCPUs (AMD EPYC).", "r²SCAN single point, 7 runs (22 atoms, 48 k-points, spin-polarised, light settings): 26 to 38 s each on 4 vCPUs (Intel Xeon), summing to 4.0 min.", "r²SCAN single point, 11 runs (spin-polarised, light settings): from 9 s (22 atoms, 48 k-points) to 34 s (44 atoms, 24 k-points) on 16 vCPUs, summing to 3.1 min.", "r²SCAN single point with band energies, 3 runs (22 atoms, 108 k-points, spin-polarised): from 66 s (bands at 45 k-points) to 88 s (bands at 12 k-points) on 4 vCPUs, summing to 3.8 min.", "Together these used 2.0 vCPU-hours and 4 s of an H100."]}}